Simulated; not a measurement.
{"formula": "SrBi2O4", "space_group": "C2/m", "property": "surface energy and band edges", "of": {"face": "(1 0 0)", "termination": "Bi, with 2 O at 0.34 Å beneath it as cut"}, "method": {"name": "r²SCAN+rVV10 on a slab, with HSE06 for the band edges that are marked so", "program": "dft", "known_error": "In our tests on ten faces, ionisation energies were on average 0.4 eV off in HSE06 and 0.8 in r²SCAN, and up to 1.1 and 1.7 too low (MgO), and seven faces' affinities 0.3 and 0.4 eV off on average, and up to 0.9 and 1.2; the surface energy is untested."}, "notes": ["Layers, chains or molecules can stay where the learned potential left them, with forces under the limit, so the outer atoms' moves are unsure.", "The cut breaks no bond between nearest neighbours.", "The slab is bare and stoichiometric. A learned potential (PET-OMat) chose its cut and starting positions, from which r²SCAN+rVV10 relaxed it, with its middle held. A reconstruction may have been missed.", "The remaining notes are on the crystal's structure and ground state.", "Without spin–orbit coupling, a wide gap in r²SCAN+rVV10 of an oxide of Bi is typically within about 10% of the measured edge of absorption.", "With spin–orbit coupling a gap in r²SCAN+rVV10 is usually too narrow, so it needn't be nearer the real one than the gap without."], "structure": {"cell": {"a": 19.22, "b": 4.328, "c": 5.991, "beta": 93.55}, "sites": [["Sr", "4i", 0.2349, 0, 0.2605], ["Bi", "4i", 0.101, 0, 0.812], ["Bi", "4i", 0.4248, 0, 0.7258], ["O", "4i", 0.0914, 0, 0.1713], ["O", "4i", 0.2056, 0, 0.8501], ["O", "4i", 0.3268, 0, 0.5764], ["O", "4i", 0.4057, 0, 0.074]], "relaxed_in": "r²SCAN+rVV10", "starting_structure": "a calculated one from the Materials Project", "slab": {"atoms": 42, "thickness_A": 28.8, "surface_cell": {"a": 4.33, "b": 5.99, "gamma": 90.0}}}, "values": {"surface_energy_J_per_m2": 0.18, "cleavage_energy_meV_per_A2": 22.7, "ionisation_energy_eV": 4.81, "electron_affinity_eV": 1.73, "ionisation_energy_hse06_eV": 5.22, "electron_affinity_hse06_eV": 1.49, "gap_at_face_eV": 3.07, "tensile_surface_stress_averaged_over_directions_N_per_m": 0.1, "outer_atoms_move_out_from_slab_middle_A": {"Bi": 0.01}}, "ground_state": {"method": "r²SCAN+rVV10", "program": "dft", "energy_above_hull_meV_per_atom": 0, "magnetic_order": "none"}, "notes_on_the_results": {"notes": ["The values leave out spin–orbit coupling, which takes the crystal's gap from 3.07 to 2.90 eV, and can move both band edges."]}, "run_times": {"this_property": ["The learned potential PET-OMat, first guess at the structure, which DFT may not use (14 atoms): 12 s on 4 vCPUs (AMD EPYC).", "The learned potential PET-OMat, screening and relaxations of candidate slabs, 3 runs (at most 128 atoms): from 76 s (1 face) to 3.0 min (15 faces) on 16 vCPUs, summing to 5.9 min.", "r²SCAN+rVV10 relaxation in a fixed cell, 6 runs (cell with vacuum): from 28 s (42 atoms, 12 k-points, 2 steps) to 17 min (56 atoms, 4 k-points, 8 steps) on 16 vCPUs, summing to 43 min.", "r²SCAN+rVV10 single point, 9 runs: from 14 s (28 atoms, 20 k-points, cell with vacuum) to 3.4 min (56 atoms, 10 k-points, cell with vacuum) on 16 vCPUs, summing to 12 min.", "r²SCAN+rVV10 single point, 3 runs: from 10 s (14 atoms, 50 k-points) to 22 s (28 atoms, 9 k-points, cell with vacuum) on 4 vCPUs (AMD EPYC), summing to 46 s.", "r²SCAN+rVV10 single point with band energies, 3 runs (cell with vacuum): from 47 s (42 atoms, 20 k-points, bands at 33 k-points) to 6.8 min (84 atoms, 10 k-points, bands at 16 k-points) on 16 vCPUs, summing to 13 min.", "r²SCAN+rVV10 single point with band energies, 2 runs (14 atoms, bands at 1 k-point): 10 s (25 k-points) and 13 s (35 k-points) on 4 vCPUs (AMD EPYC).", "HSE06 single point with band energies (14 atoms, 25 k-points, bands at 5 k-points): 65 s on 16 vCPUs (AMD EPYC).", "HSE06 single point, 3 runs (cell with vacuum): from 1.7 min (28 atoms, 9 k-points) to 54 min (56 atoms, 3 k-points) on 16 vCPUs (AMD EPYC), summing to 65 min.", "Together these used 37 vCPU-hours.", "These runs were for 3 cuts of its faces together."]}}